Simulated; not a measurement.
{"formula": "C2H12ClNNa2O8P2", "space_group": "P2_1/m", "property": "refractive index and optical absorption", "method": {"name": "r²SCAN+rVV10 by independent particles, moved to HSE06's gap, without excitons, local fields, phonons or spin–orbit coupling", "program": "dft", "known_error": "In our tests on 54 crystals with direct gaps over 1.2 eV, it missed the refractive index measured below the gap by 3% on average, while Abbe numbers were about a quarter too high, and absorption near the edge was often only half the measured."}, "notes": ["Local fields would lower the index and the absorption most for light polarised perpendicular to its layers. In our tests on four layered semiconductors, that index less the one within the layers was 0.2 to 0.6 too high, so a large birefringence may be half the real one, and a small one many times too small or of the wrong sign.", "The onsets share the error of HSE06's gap. In our tests on 19 crystals other than halides to which it gave over 6 eV, HSE06 missed the measured gap, mostly an edge of absorption, by 0.65 eV on average, and was usually too narrow.", "The remaining notes are on the crystal's structure and ground state.", "The gap in r²SCAN+rVV10 is typically 20 to 30% too narrow, by our tests."], "values": {"refractive_index_at_long_wavelengths": 1.56, "electronic_permittivity": 2.43, "refractive_index_at_589_nm": 1.57, "refractive_index_at_589_nm_by_polarisation": {"along b": 1.55, "at 15° from a": 1.57, "at 30° from c": 1.59}, "birefringence_at_long_wavelengths": 0.046, "birefringence_at_589_nm": 0.047, "abbe_number": 68, "onset_of_direct_absorption_at_1_per_μm_eV": 7.11, "onset_above_band_gap_eV": 0.13, "onset_of_direct_absorption_at_10_per_μm_eV": 8.35, "direct_absorption_at_589_nm_per_μm": 0, "efficiency_of_an_ideal_solar_cell_0.5_μm_thick_by_direct_absorption_percent": 0.0}, "structure": {"cell": {"a": 5.454, "b": 10.269, "c": 10.202, "beta": 104.71}, "sites": [["Na", "2a", 0, 0, 0], ["Na", "2e", 0.3293, 0.25, 0.9916], ["C", "2e", 0.2373, 0.25, 0.3669], ["C", "2e", 0.2625, 0.25, 0.52], ["P", "4f", 0.3741, 0.0987, 0.317], ["O", "4f", 0.2025, 0.5102, 0.3581], ["O", "4f", 0.2434, 0.0636, 0.8537], ["O", "4f", 0.3381, 0.0953, 0.1665], ["O", "4f", 0.3546, 0.5885, 0.5992], ["N", "2e", 0.9602, 0.25, 0.296], ["H", "2e", 0.4614, 0.25, 0.5759], ["H", "2e", 0.9253, 0.25, 0.1903], ["H", "4f", 0.1308, 0.6707, 0.6736], ["H", "4f", 0.1241, 0.0577, 0.7655], ["H", "4f", 0.1722, 0.1638, 0.5494], ["H", "4f", 0.265, 0.5429, 0.4558], ["H", "4f", 0.3933, 0.0144, 0.8476], ["Cl", "2e", 0.8106, 0.25, 0.9749]], "relaxed_in": "r²SCAN+rVV10", "starting_structure": "a measured one from the Crystallography Open Database"}, "ground_state": {"method": "r²SCAN+rVV10", "program": "dft", "energy_above_hull_meV_per_atom": 76, "magnetic_order": "none"}, "notes_on_the_results": {"notes": ["Every transition is moved up by 0.99 eV, which makes the least direct gap 6.98 eV, as in HSE06. That is also its band gap.", "The transition across r²SCAN+rVV10's least direct gap, at Γ, is forbidden or nearly so: its Kane energy 2|p|²/m is under 0.01 eV. The first transition at that point whose mean Kane energy is 1 eV or more lies 0.10 eV higher.", "Some polarisation reaches 1 per μm at 7.10 eV, and at 7.25 eV all of them do, a spread of 0.15 eV. The first polarisation lies at 41° from c and the last at 17° from a, 81° apart.", "Up to 14 eV, the mean ε₂, smoothed by 0.1 eV, has a peak of 3.3 at 12.1 eV."]}, "run_times": {"this_property": ["HSE06 single point with band energies (56 atoms, 12 k-points, bands at 6 k-points): 47 s on 16 vCPUs (AMD EPYC).", "r²SCAN+rVV10 single point with independent-particle optics, 2 runs (56 atoms, 45 k-points): 31 s (1 k-point for the optics, 98 empty bands) and 7.8 min (143 empty bands, k·p interpolation between the k-points) on 16 vCPUs (AMD EPYC).", "Together these used 2.4 vCPU-hours."]}}